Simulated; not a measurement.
{"formula": "Sr2PtAl7", "space_group": "P-4m2", "property": "Bader charges", "method": {"name": "r²SCAN, with Bader's analysis of the density", "program": "our DFT code", "known_error": "In our tests on over 100 crystals, our DFT code's and VASP's mean charges of an element differed by 0.01 e in the median, and by about 0.3 e at most, in perchlorates, where our DFT code's match a calculation with all the electrons."}, "notes": ["Sites are numbered by element in the order of the structure's list, and are given only where an element's atoms differ by 0.05 e or more.", "A Bader charge is not an oxidation state: in a salt it's usually smaller, and in an alloy it also counts how the atoms share the space.", "Our own script averages the atoms' charges, and gives any maximum of the density on a bond between two like atoms of a non-metal or metalloid to those atoms.", "Electrons between the atoms, as in an electride, count as an atom's unless the density has a maximum there.", "The values leave out spin–orbit coupling."], "structure": {"cell": {"a": 4.317, "c": 11.376}, "sites": [["Sr", "2g", 0, 0.5, 0.2441], ["Pt", "1a", 0, 0, 0], ["Al", "1b", 0.5, 0.5, 0], ["Al", "1c", 0.5, 0.5, 0.5], ["Al", "1d", 0, 0, 0.5], ["Al", "2g", 0, 0.5, 0.64], ["Al", "2g", 0, 0.5, 0.8755]], "relaxed_in": "r²SCAN", "starting_structure": "a calculated one from the Alexandria database"}, "values": {"mean_charges_e": {"Sr": 1.32, "Pt": -2.58, "Al": -0.01}, "charges_of_unlike_sites_e": {"Al1": 0.31, "Al2": -0.09, "Al3": -0.08, "Al4": -0.81, "Al5": 0.71}, "mean_basin_volumes_Å3": {"Sr": 19.1, "Pt": 33.7, "Al": 20.0}}, "ground_state": {"method": "r²SCAN", "program": "our DFT code", "energy_above_hull_meV_per_atom": 87, "magnetic_order": "none"}, "run_times": {"this_property": ["Our DFT code, r²SCAN single point with Bader charges (10 atoms, 384 k-points): 54 s on 4 vCPUs (Intel Xeon)."]}}